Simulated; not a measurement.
{"formula": "La12Ru6In", "space_group": "Im-3", "property": "Mössbauer parameters", "of": {"nucleus": "99Ru"}, "method": {"name": "r²SCAN", "program": "dft", "known_error": "In our tests its isomer shifts missed 11 measured ones by 0.06 mm/s on average, of a range of 1.9."}, "notes": ["The parameters are for atoms at rest. Velocities are for the γ ray of 89.4 keV. The coupling is eQVzz, for the excited level's tabulated quadrupole moment Q of +231 mb (Stone, IAEA, INDC(NDS)-0833, 2021).", "The isomer shift is against Ru metal, from the density at the nucleus by a straight line that is fitted to the measured shifts of 11 sites. Four of those are complex ions, which we calculated in salts of our own choice. We haven't compared this nucleus's calculated couplings with measured ones.", "Spin–orbit coupling is left out, which can move the gradients at and beside In. In our tests it moved some heavy elements' by next to nothing, and Bi's in Bi₂Se₃ by over half."], "values": {"sites": {"Ru": {"isomer_shift_mm_per_s": 0.04, "quadrupole_coupling_mm_per_s": 0.55, "Vzz_1e21_V_per_m2": 7.08, "asymmetry": 0.75, "Vzz_axis": "along ⟨100⟩"}}}, "structure": {"cell": {"a": 10.328}, "sites": [["La", "24g", 0, 0.1967, 0.3127], ["Ru", "12e", 0.1342, 0, 0.5], ["In", "2a", 0, 0, 0]], "relaxed_in": "r²SCAN", "starting_structure": "a calculated one from the Alexandria database"}, "ground_state": {"method": "r²SCAN", "program": "dft", "energy_above_hull_meV_per_atom": 73, "magnetic_order": "none"}, "notes_on_the_results": {"notes": ["By Löwdin's projections, Ru's d orbitals hold 7.54 electrons, and dxy + dx²−y² − (dxz + dyz)/2 − dz² is −0.08, with z along the axis of Vzz. These counts move charge from anions to cations, so they compare only between sites with like neighbours, and to about 0.03 electron. A positive imbalance makes Vzz more positive, but uneven p orbitals, which aren't counted, often outweigh it."]}, "run_times": {"this_property": ["r²SCAN single point with electric field gradients, 2 runs (19 atoms): 8 s (6×6×6 k-mesh) and 9 s (7×7×7 k-mesh) on 16 vCPUs (AMD EPYC).", "r²SCAN single point (19 atoms, 6×6×6 k-mesh): 27 s on 16 vCPUs (Intel Xeon).", "Together these used 12 vCPU-minutes."]}}